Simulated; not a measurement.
{"material": "amorphous Ti₉₂Hf₈ oxide", "family": "optical oxide films and glasses", "design": {"base": "Ti", "second": "Hf", "second_percent": 8, "third": null, "third_percent": 0, "fourth": null, "fourth_percent": 0}, "nominal_atomic_percent": {"Hf": 2.67, "O": 66.67, "Ti": 30.67}, "method": "One cell of this glass, which learned potentials quenched from the melt and DFT then relaxed. One cell's values scatter about the glass's. Springs kept the hot anions from pairing. So fast a quench leaves more disorder than a real glass has, and the composition may really crystallise or unmix. VASP then calculated the cells in r²SCAN+rVV10 at one k-point, without spin. A cell counts as relaxed if no force is over 0.15 eV/Å. A learned potential proposes how the ions follow a strain or a field, and directions in which it slides are pinned. That can leave one cell's modulus a fifth too high. The moduli are Voigt's averages, an upper bound. Neighbours are counted within 1.32 times the cation's usual distance to its three nearest anions, and their means are over the cations. The mean bond length averages each kind of bond's median. The formation energy is from the elements' crystals and molecules, whose runs had their own cutoff and k-meshes, with no correction. The electrons' responses are plain r²SCAN's. The spectrum is of independent electrons on a finer mesh, with the empty bands raised by HSE06's shift. Tauc's line is fitted where α is 30,000 to 200,000 per cm, and no gap is given where it ends well below the cells' lowest transitions. The index is at 633 nm, from ε∞ in a finite field, with that spectrum's dispersion.", "check_against_measurements": {"summary": "Against measurements on dense films and bulk glasses of oxides and oxynitrides, this method's mean error, and its root-mean-square error in a change, were: density 1% low and 5% (45 cases); Young's modulus 18% low and 21% (29 cases); index 1% high and 3% (34 cases); dielectric constant κ 3% low and 37% (76 cases); Tauc gap 13% low and 23% (31 cases, and 1 with no value). Over amorphous materials of all sorts, they were 1% high and 2% for 50 bond lengths, and 1% high and 13% for 53 coordination numbers. No formation energy or thermal conductivity was compared.", "properties": {"density": {"bar": "met", "least_change_taken_as_resolved": "12%"}, "Young's modulus": {"bar": "missed, with an error in a change of 21% (23% among films), against a bar of 11% and 64% for predicting no change", "least_change_taken_as_resolved": "26%"}, "refractive index": {"bar": "missed, with an error in a change of 4.1% among films, against a bar of 3.5% and 19% for predicting no change", "least_change_taken_as_resolved": "7%"}, "dielectric constant κ": {"bar": "missed, with an error in a change of 37% (45% among films), against a bar of 15% and 90% for predicting no change", "least_change_taken_as_resolved": "57%"}, "Tauc gap": {"bar": "missed, with an error in a change of 23%, against a bar of 9% and 39% for predicting no change", "least_change_taken_as_resolved": "26%"}, "mean bond length": {"bar": "missed, with an error in a change of 2.7% among films, against a bar of 2% and 22% for predicting no change", "least_change_taken_as_resolved": "4%"}, "mean coordination number": {"bar": "missed, with an error in a change of 13% (15% among films), against a bar of 10% and 69% for predicting no change", "least_change_taken_as_resolved": "17%"}}}, "atoms_in_the_cell": {"Hf": 3, "O": 68, "Ti": 31}, "density_g_per_cm3": 4.511, "youngs_modulus_gpa": 114.511, "mean_coordination": 5.794, "mean_bond_length_angstrom": 1.962, "formation_energy_ev_per_atom": -3.326, "static_dielectric_constant": 33.088, "refractive_index": 2.429, "tauc_gap_ev": 3.906, "bulk_modulus_gpa": 108.348, "shear_modulus_gpa": 43.249, "electronic_dielectric_constant": 5.544, "hse06_gap_between_levels_at_gamma_ev": 4.081, "failures": [], "structure_from_the_learned_potential": {"cubic_cell_side_angstrom": 10.469, "positions_angstrom": {"Hf": [[2.447, 3.927, 2.144], [6.417, 10.14, 2.597], [0.52, 1.515, 7.514]], "O": [[1.606, 1.26, 0.184], [3.771, 9.535, 5.834], [7.4, 3.678, 5.107], [10.083, 3.399, 6.869], [2.806, 3.713, 10.402], [2.23, 10.278, 3.973], [7.797, 4.07, 8.441], [2.057, 7.561, 3.471], [6.817, 7.013, 9.017], [6.06, 1.114, 1.142], [4.752, 6.879, 0.474], [3.214, 7.079, 5.573], [7.766, 8.934, 6.722], [9.709, 2.119, 9.485], [5.451, 10.233, 7.855], [8.254, 1.357, 6.519], [0.514, 8.304, 10.427], [2.925, 8.855, 1.553], [2.478, 0.897, 7.884], [4.408, 8.043, 8.303], [5.628, 9.17, 0.664], [4.903, 7.699, 3.417], [0.778, 4.848, 3.48], [0.43, 6.829, 5.689], [3.83, 10.328, 9.747], [0.031, 1.107, 2.662], [6.085, 3.02, 6.992], [4.458, 2.265, 4.883], [9.389, 10.426, 0.458], [6.129, 3.22, 2.982], [6.653, 9.251, 4.482], [7.225, 1.599, 9.268], [8.5, 6.001, 7.017], [2.056, 5.763, 1.271], [8.554, 2.458, 1.411], [2.016, 2.585, 3.698], [3.367, 5.163, 3.568], [2.449, 5.945, 8.021], [4.446, 4.824, 6.298], [1.701, 4.49, 5.826], [4.535, 10.285, 3.304], [4.754, 5.004, 8.898], [0.26, 9.061, 2.459], [5.828, 7.214, 6.438], [1.684, 3.074, 8.352], [7.283, 9.584, 9.324], [6.51, 3.736, 0.12], [6.671, 6.283, 1.844], [1.93, 8.742, 7.828], [9.531, 2.822, 4.286], [4.42, 4.617, 1.387], [9.982, 10.4, 8.086], [8.243, 7.096, 4.679], [7.599, 0.936, 3.707], [7.727, 8.73, 1.919], [9.031, 4.91, 0.09], [10.205, 6.832, 1.893], [8.576, 7.401, 10.468], [5.902, 5.531, 4.262], [2.562, 7.272, 10.067], [3.74, 2.186, 2.037], [9.725, 7.761, 8.143], [8.526, 4.664, 2.8], [0.527, 3.453, 1.36], [9.594, 9.616, 5.014], [0.803, 1.383, 5.582], [4.748, 2.17, 9.472], [0.134, 5.612, 8.784]], "Ti": [[6.355, 8.456, 7.899], [3.876, 8.616, 0.084], [8.733, 6.208, 8.857], [0.695, 3.138, 4.882], [9.949, 5.044, 1.867], [9.271, 7.442, 6.205], [9.432, 8.599, 1.147], [1.781, 6.073, 4.568], [3.527, 5.546, 10.262], [4.055, 6.443, 7.023], [8.061, 2.94, 3.257], [5.783, 0.357, 9.705], [8.703, 0.339, 9.251], [6.742, 7.485, 0.569], [5.463, 3.771, 5.271], [7.979, 10.315, 5.384], [1.126, 4.618, 7.609], [1.051, 7.522, 8.744], [10.452, 1.686, 0.953], [8.086, 3.156, 6.689], [3.454, 8.747, 4.175], [3.487, 1.339, 3.699], [8.32, 3.28, 10.196], [6.509, 7.338, 4.741], [5.0, 5.919, 2.729], [3.521, 9.782, 7.608], [1.544, 7.555, 1.441], [5.843, 3.57, 8.762], [2.817, 2.01, 9.557], [0.415, 10.27, 3.783], [5.433, 2.86, 1.404]]}}, "structure_relaxed_by_dft": {"cubic_cell_side_angstrom": 10.458, "positions_angstrom": {"Hf": [[2.448, 3.92, 2.148], [6.402, 10.128, 2.581], [0.522, 1.516, 7.516]], "O": [[1.6, 1.238, 0.189], [3.786, 9.518, 5.823], [7.375, 3.674, 5.081], [10.083, 3.394, 6.889], [2.815, 3.692, 10.406], [2.228, 10.254, 3.969], [7.794, 4.089, 8.442], [2.064, 7.548, 3.465], [6.826, 6.987, 8.992], [6.053, 1.124, 1.135], [4.749, 6.89, 0.383], [3.206, 7.063, 5.573], [7.743, 8.921, 6.696], [9.716, 2.1, 9.487], [5.459, 10.218, 7.853], [8.246, 1.384, 6.501], [0.497, 8.304, 10.411], [2.924, 8.856, 1.533], [2.475, 0.909, 7.871], [4.406, 8.045, 8.297], [5.604, 9.17, 0.644], [4.907, 7.672, 3.409], [0.797, 4.834, 3.475], [0.437, 6.822, 5.682], [3.824, 10.337, 9.724], [0.014, 1.115, 2.685], [6.099, 3.037, 6.979], [4.472, 2.244, 4.865], [9.378, 10.408, 0.478], [6.118, 3.263, 2.959], [6.632, 9.257, 4.462], [7.242, 1.593, 9.266], [8.516, 5.938, 6.995], [2.08, 5.767, 1.292], [8.552, 2.463, 1.412], [2.017, 2.57, 3.696], [3.388, 5.126, 3.588], [2.443, 5.944, 8.016], [4.424, 4.815, 6.287], [1.7, 4.479, 5.83], [4.521, 10.26, 3.278], [4.73, 5.009, 8.863], [0.278, 9.049, 2.446], [5.816, 7.197, 6.448], [1.695, 3.079, 8.358], [7.274, 9.557, 9.332], [6.496, 3.732, 0.096], [6.642, 6.259, 1.812], [1.936, 8.742, 7.823], [9.508, 2.865, 4.316], [4.417, 4.641, 1.374], [9.966, 10.384, 8.063], [8.233, 7.102, 4.674], [7.571, 0.955, 3.694], [7.702, 8.713, 1.916], [9.022, 4.884, 0.086], [10.203, 6.82, 1.883], [8.566, 7.369, 0.009], [5.916, 5.537, 4.297], [2.529, 7.269, 10.055], [3.744, 2.189, 2.039], [9.679, 7.746, 8.124], [8.521, 4.671, 2.801], [0.542, 3.438, 1.36], [9.559, 9.627, 4.991], [0.795, 1.38, 5.58], [4.756, 2.172, 9.443], [0.146, 5.635, 8.796]], "Ti": [[6.344, 8.46, 7.888], [3.858, 8.612, 0.042], [8.692, 6.144, 8.87], [0.71, 3.139, 4.88], [9.945, 5.028, 1.871], [9.256, 7.406, 6.213], [9.407, 8.561, 1.167], [1.79, 6.072, 4.583], [3.517, 5.558, 10.252], [4.053, 6.428, 7.034], [8.052, 2.939, 3.275], [5.785, 0.363, 9.703], [8.705, 0.312, 9.255], [6.719, 7.472, 0.548], [5.448, 3.763, 5.264], [7.953, 10.325, 5.373], [1.122, 4.613, 7.621], [1.014, 7.527, 8.74], [10.445, 1.667, 0.958], [8.097, 3.181, 6.664], [3.453, 8.732, 4.17], [3.479, 1.326, 3.689], [8.31, 3.245, 10.182], [6.499, 7.351, 4.754], [5.011, 5.879, 2.768], [3.5, 9.777, 7.596], [1.549, 7.567, 1.438], [5.828, 3.587, 8.736], [2.822, 2.002, 9.561], [0.409, 10.255, 3.78], [5.422, 2.878, 1.39]]}}, "run_times": ["melt and quench on the learned potential PET-MAD-S 1.6 (with VASP's single points, to correct its pressure), 6 runs (99 to 102 atoms): 7,616 to 8,201 s each on 4 vCPUs (AMD EPYC).", "r²SCAN+rVV10 relaxation in VASP, 6 runs (99 to 102 atoms): 406 to 2,231 s each on 16 vCPUs (AMD EPYC).", "r²SCAN response to a field in VASP, 4 runs (99 to 102 atoms): 1,002 to 2,560 s each on 16 vCPUs (AMD EPYC, Intel Xeon).", "r²SCAN+rVV10 force constants in VASP, 4 runs (99 to 102 atoms): 682 to 906 s each on 16 vCPUs (AMD EPYC, Intel Xeon).", "r²SCAN+rVV10 elastic constants in VASP, 6 runs (99 to 102 atoms): 936 to 3,111 s each on 16 vCPUs (AMD EPYC, Intel Xeon).", "HSE06 levels in VASP, 4 runs (99 to 102 atoms): 179 to 318 s each on 16 vCPUs (AMD EPYC, Intel Xeon).", "r²SCAN optical spectrum in VASP, 4 runs (99 to 102 atoms): 873 to 1,108 s each on 16 vCPUs (AMD EPYC)."]}